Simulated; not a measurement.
{"formula": "K2LiGaBi2", "space_group": "Ibam", "property": "relaxed structure and formation energy", "method": {"name": "r²SCAN+rVV10", "program": "our DFT code"}, "notes": ["A learned potential took the relaxation's first steps, and DFT finished it. No distortion of lower symmetry was looked for, except any that an order of spins or orbitals brings, so the crystal may be unstable against one.", "The hull is built from a list of measured and predicted phases of these elements, in the same method. Most of those were relaxed by a learned potential and then loosely by DFT, which in a few left the potential's cell as it was.", "Without spin–orbit coupling, which lowers free atoms of Tl, Pb, Bi and Po, the cohesive energy is too high.", "The formation energy is relative to bcc K, bcc Li, α-Ga and rhombohedral Bi.", "Our list of phases has no other structure of this formula, so none was compared.", "Without spin–orbit coupling, the gap in r²SCAN+rVV10 of a compound of Pb, Bi or Po can be far wider than the real one, as it is in PbTe and Bi₂Te₃.", "With spin–orbit coupling a gap in r²SCAN+rVV10 is usually too narrow, so it needn't be nearer the real one than the gap without."], "caution": "Some of these results are doubtful; see the notes after them.", "values": {"formation_energy_eV_per_atom": -0.5, "energy_above_hull_meV_per_atom": 0, "cohesive_energy_eV_per_atom": 2.43, "band_gap_eV": 0.35, "gap_is_direct": false, "least_direct_gap_eV": 0.38, "density_g_per_cm3": 5.07, "volume_Å3_per_atom": 31.25, "magnetic_order": "none", "formation_energy_with_spin_orbit_eV_per_atom": -0.489, "band_gap_with_spin_orbit_eV": 0.0, "states_at_fermi_level_with_spin_orbit_per_eV_per_atom": null, "dimensions_of_bonding": 3, "is_polar": false, "nearest_neighbours_Å": {"Ga–Bi": 2.82, "Li–Bi": 2.98, "K–Bi": 3.51}, "neighbours": {"K": "5 Bi at 3.51 to 3.72 Å, 2 Li at 3.57 Å, 2 Ga at 3.63 Å and 4 K (2 at 4.31 and 2 at 4.36 Å) [1 more Bi at 4.25 Å]", "Li": "4 Bi at 2.98 Å, 2 Ga at 3.40 Å, 2 Li at 3.46 Å and 4 K at 3.57 Å", "Ga": "4 Bi at 2.82 Å, 2 Li at 3.40 Å, 2 Ga at 3.46 Å and 4 K at 3.63 Å", "Bi": "2 Ga at 2.82 Å, 2 Li at 2.98 Å and 5 K at 3.51 to 3.72 Å [1 more K at 4.25 Å]"}, "lowest_mixture_of_other_formulas": [{"formula": "K2GaBi2", "space_group": "Pnma", "share_of_atoms": 0.636, "formation_energy_eV_per_atom": -0.432, "structure_is_by_analogy": true}, {"formula": "KLi2Bi", "space_group": "Pmmn", "share_of_atoms": 0.279, "formation_energy_eV_per_atom": -0.599, "structure_is_by_analogy": true}, {"formula": "K3Ga13", "space_group": "Cmcm", "share_of_atoms": 0.049, "formation_energy_eV_per_atom": -0.21, "structure_is_from": "the Materials Project"}, {"formula": "Li3Bi", "space_group": "Fm-3m", "share_of_atoms": 0.036, "formation_energy_eV_per_atom": -0.62, "structure_is_from": "the Materials Project"}], "energy_above_that_mixture_meV_per_atom": -25}, "structure": {"cell": {"a": 6.798, "b": 15.937, "c": 6.923}, "sites": [["K", "8j", 0.2397, 0.167, 0], ["Li", "4a", 0, 0, 0.25], ["Ga", "4b", 0.5, 0, 0.25], ["Bi", "8j", 0.2306, 0.4004, 0]], "relaxed_in": "r²SCAN+rVV10", "before_relaxation": {"source": "a calculated one, made by putting other elements into a structure from the Materials Project or the Crystallography Open Database and relaxing it with the learned potential PET-OMat", "space_group": "Ibam", "cell": {"a": 6.927, "b": 16.203, "c": 7.09}, "sites": [["K", "8j", 0.2431, 0.1659, 0], ["Li", "4a", 0, 0, 0.25], ["Ga", "4b", 0.5, 0, 0.25], ["Bi", "8j", 0.2333, 0.4011, 0]]}}, "notes_on_the_results": {"notes": ["The values with spin–orbit coupling rest on a further run, with no atom moved. All the others leave it out. In our tests on six compounds, our DFT code and VASP differed by 0.01 eV per atom on average in the coupling's effect on the formation energy. Its states at the Fermi level have no value with spin–orbit coupling, since the mesh of k-points doesn't resolve so few.", "With a gap as narrow as this crystal's, r²SCAN+rVV10 can put the wrong valley lowest, as it does in Ge.", "The relaxed crystal is itself among the listed phases, one from Alexandria.", "No moments survive from a start with parallel spins.", "The band gap is indirect, from Γ to the zone-boundary point k = (0, 1, 0). The least direct gap lies at the zone-boundary point k = (0, 1, 0). Here k is in the reciprocal axes of the conventional cell.", "With spin–orbit coupling it has no gap, as the valence and conduction bands overlap by at least 0.04 eV."], "on_the_method": {"known_error": "On compounds with a large volume per atom in our tests, it missed measured formation enthalpies by 0.06 eV per atom and volumes by 1.7% on average. Its competing phases and elements may have used any of our builds. Put on one zero, their energies agreed within 0.13 meV per atom in nine of ten, but about one magnetic run in fifty ended in another state."}}, "run_times": {"relaxation_and_ground_state": ["The learned potential PET-MAD, first guess at the structure, which DFT may not use (12 atoms): 13 s on 4 vCPUs (AMD EPYC).", "Our DFT code, r²SCAN+rVV10 single point, 5 runs (12 atoms): from 7 s (32 k-points) to 26 s (32 k-points, spin-polarised, light settings) on 4 vCPUs, summing to 72 s.", "Our DFT code, r²SCAN+rVV10 relaxation (12 atoms, 48 k-points, 5 steps): 6 s on 16 vCPUs (AMD EPYC).", "Our DFT code, r²SCAN+rVV10 single point with band energies (12 atoms, 64 k-points, bands at 80 k-points): 7 s on 16 vCPUs (AMD EPYC).", "Our DFT code, r²SCAN+rVV10 single point with band energies, 3 runs (12 atoms, 64 k-points): from 8 s (bands at 7 k-points) to 28 s (bands at 16 k-points) on 4 vCPUs, summing to 45 s.", "Our DFT code, r²SCAN+rVV10+SOC single point with band energies (12 atoms, 32 k-points, bands at 10 k-points): 13 s on 16 vCPUs (AMD EPYC).", "Our DFT code, r²SCAN+rVV10+SOC single point with density of states (12 atoms, 64 k-points, 512-point k-mesh for the density of states): 21 s on 16 vCPUs (AMD EPYC).", "Together these used 21 vCPU-minutes."]}}